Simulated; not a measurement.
{"formula": "Na2PmHoS4", "space_group": "P2/m", "property": "relaxed structure and formation energy", "method": {"name": "r²SCAN", "program": "our DFT code", "known_error": "On compounds of trivalent lanthanides with 4f in the core in our tests, it missed measured volumes by 1.5% and five formation enthalpies by 0.1 eV per atom on average. Its competing phases and elements may have used any of our builds. Put on one zero, their energies agreed within 0.13 meV per atom in nine of ten, but about one magnetic run in fifty ended in another state."}, "notes": ["A learned potential took the relaxation's first steps, and DFT finished it. No distortion of lower symmetry was looked for, except any that an order of spins or orbitals brings, so the crystal may be unstable against one.", "The hull is built from a list of measured and predicted phases of these elements, in the same method. Most of those were relaxed by a learned potential and then loosely by DFT, which in a few left the potential's cell as it was.", "The density takes Pm's mass number as 145.", "A label such as Na1 counts that element's sites, in the structure's order.", "The formation energy is relative to bcc Na, double hcp Pm, hcp Ho (taken without spin, though weak 5d moments would lower that metal by about 20 meV per atom in r²SCAN with 4f frozen) and orthorhombic S₈.", "Our list of phases has no other structure of this formula, so none was compared.", "Pm and Ho are calculated as trivalent, with their 4f electrons held in the core, so those moments and levels are left out. Their PAW files are pslibrary's, regenerated with an added f projector that was set by agreement with VASP.", "Holding 4f in the core leaves false steps in formation energy from one lanthanide to the next. The energy above the hull mostly cancels these steps. A frozen 4f shell overstates the lanthanides' contraction. In our r²SCAN tests against measured cells, insulators' volumes were typically 2% too large with Pr or Nd and 1 to 2% too small with Dy to Tm, against 0.5% too large with Y, La or Lu.", "Promethium has no stable isotope, so this crystal is radioactive.", "The gap in r²SCAN is usually too narrow, but the 4f levels that are left out, above all Pr's and Tb's, can really lie inside a wide gap, and make the real one narrower still."], "structure": {"cell": {"a": 6.968, "b": 4.021, "c": 7.024, "beta": 109.3}, "sites": [["Na", "1a", 0, 0, 0], ["Na", "1e", 0.5, 0.5, 0], ["Pm", "1f", 0, 0.5, 0.5], ["Ho", "1g", 0.5, 0, 0.5], ["S", "2m", 0.2518, 0, 0.7323], ["S", "2n", 0.2643, 0.5, 0.2714]], "relaxed_in": "r²SCAN", "before_relaxation": {"source": "a calculated one from the Alexandria database", "space_group": "P2/m", "cell": {"a": 6.987, "b": 4.033, "c": 7.084, "beta": 109.19}, "sites": [["Na", "1a", 0, 0, 0], ["Na", "1e", 0.5, 0.5, 0], ["Pm", "1f", 0, 0.5, 0.5], ["Ho", "1g", 0.5, 0, 0.5], ["S", "2m", 0.2506, 0, 0.7303], ["S", "2n", 0.2643, 0.5, 0.2729]]}}, "values": {"formation_energy_eV_per_atom": -2.119, "energy_above_hull_meV_per_atom": 5, "band_gap_eV": 2.58, "gap_is_direct": false, "least_direct_gap_eV": 2.59, "density_g_per_cm3": 4.33, "volume_Å3_per_atom": 23.21, "magnetic_order_without_4f_moments": "none", "dimensions_of_bonding": 3, "is_polar": false, "nearest_neighbours_Å": {"Ho–S": 2.74, "Pm–S": 2.81, "Na–S": 2.9}, "neighbours": {"Na1": "6 S (4 at 2.96 and 2 at 2.97 Å) [NaS₆ octahedron, angles 86 to 94°]", "Na2": "6 S at 2.90 Å [NaS₆ octahedron, angles 85 to 95°]", "Pm": "6 S (4 at 2.81 and 2 at 2.82 Å) [PmS₆ octahedron, angles 86 to 94°]", "Ho": "6 S (2 at 2.74 and 4 at 2.75 Å) [HoS₆ octahedron, angles 86 to 94°]", "S1": "1 Ho at 2.74 Å, 2 Pm at 2.81 Å and 3 Na (2 at 2.90 and 1 at 2.97 Å)", "S2": "2 Ho at 2.75 Å, 1 Pm at 2.82 Å and 3 Na (1 at 2.90 and 2 at 2.96 Å)"}, "lowest_mixture_of_other_formulas": [{"formula": "NaHoS2", "space_group": "R-3m", "share_of_atoms": 0.5, "formation_energy_eV_per_atom": -2.152, "structure_is_from": "the Materials Project"}, {"formula": "NaPmS2", "space_group": "R-3m", "share_of_atoms": 0.5, "formation_energy_eV_per_atom": -2.096, "structure_is_by_analogy": true}], "energy_above_that_mixture_meV_per_atom": 5}, "notes_on_the_results": {"notes": ["Through its 6 S, Na1 shares edges with 6 Na, 4 Pm and 2 Ho, and corners with 6 Ho. Through its 6 S, Na2 shares edges with 6 Na, 2 Pm and 4 Ho, and corners with 6 Pm. Through its 6 S, Pm shares edges with 6 Na, 2 Pm and 4 Ho, and corners with 6 Na. Through its 6 S, Ho shares edges with 6 Na, 4 Pm and 2 Ho, and corners with 6 Na.", "No moments survive from a start with parallel spins.", "The band gap is indirect, from Γ to the zone-boundary point k = (0.5, 0.5, −0.5). The least direct gap lies at Γ. Here k is in the reciprocal axes of the conventional cell."]}, "run_times": {"relaxation_and_ground_state": ["The learned potential PET-OMat, first guess at the structure, which DFT may not use (8 atoms): 10 s on 4 vCPUs (AMD EPYC).", "Our DFT code, r²SCAN single point, 2 runs (8 atoms): 13 s (224 k-points) and 16 s (54 k-points, spin-polarised) on 4 vCPUs (Intel Xeon).", "Our DFT code, r²SCAN relaxation (8 atoms, 54 k-points, 6 steps): 13 s on 4 vCPUs (Intel Xeon).", "Our DFT code, r²SCAN single point with band energies, 2 runs (8 atoms, 54 k-points): 7 s (bands at 10 k-points) and 13 s (bands at 114 k-points) on 4 vCPUs (Intel Xeon).", "Together these used 4.8 vCPU-minutes."]}}